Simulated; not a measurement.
{"formula": "Ca3Ga2Ge4", "space_group": "C2/m", "property": "electric field gradients and quadrupole couplings", "method": {"name": "r²SCAN", "program": "dft", "known_error": "In our tests on 74 crystals, 83 quadrupole couplings of various elements lay typically 10% from the measured ones, and within 25% four times in five, though small ones can be far off."}, "notes": ["The gradients are for atoms at rest. Vzz is the tensor's principal value of largest size. A coupling is the size of eQVzz/h, for the isotope's tabulated quadrupole moment Q (Stone, IAEA, INDC(NDS)-0833, 2021). A site's number counts its element's sites in the structure's order."], "caution": "Some of these results are doubtful; see the notes after them.", "structure": {"cell": {"a": 12.04, "b": 4.054, "c": 8.733, "beta": 110.47}, "sites": [["Ca", "2a", 0, 0, 0], ["Ca", "4i", 0.3882, 0, 0.3127], ["Ga", "4i", 0.2971, 0, 0.6576], ["Ge", "4i", 0.0968, 0, 0.3874], ["Ge", "4i", 0.2943, 0, 0.9516]], "relaxed_in": "r²SCAN", "starting_structure": "a calculated one from the Alexandria database"}, "values": {"sites": {"Ca1": {"Vzz_1e21_V_per_m2": -0.86, "asymmetry": 0.45, "isotope": "43Ca", "quadrupole_coupling_size_MHz": 0.852, "highest_NQR_line_MHz": 0.179}, "Ca2": {"Vzz_1e21_V_per_m2": -0.83, "asymmetry": 0.61, "isotope": "43Ca", "quadrupole_coupling_size_MHz": 0.819, "highest_NQR_line_MHz": 0.169}, "Ga": {"Vzz_1e21_V_per_m2": 5.79, "asymmetry": 0.74, "Vzz_axis": "at 89° to its shortest bond (to Ge)", "isotope": "69Ga", "quadrupole_coupling_size_MHz": 23.9, "highest_NQR_line_MHz": 13.0}, "Ge1": {"Vzz_1e21_V_per_m2": 3.69, "asymmetry": 0.15, "isotope": "73Ge", "quadrupole_coupling_size_MHz": 17.5, "highest_NQR_line_MHz": 2.91}, "Ge2": {"Vzz_1e21_V_per_m2": -9.82, "asymmetry": 0.34, "isotope": "73Ge", "quadrupole_coupling_size_MHz": 46.5, "highest_NQR_line_MHz": 7.68}}}, "ground_state": {"method": "r²SCAN", "program": "dft", "energy_above_hull_meV_per_atom": 50, "magnetic_order": "none"}, "notes_on_the_results": {"notes": ["By Löwdin's projections, Ga's p orbital along the axis of Vzz holds 0.62 electrons, and the two across it 0.73 each on average. These counts move charge from anions to cations, so they compare only between sites with like neighbours, and to about 0.03 electron. In our tests an imbalance of under 0.2 electron followed the gradient poorly.", "At Ca1, Ca2, Ge1 and Ge2, a coarser mesh of k-points may change the gradient by up to a quarter, or by 0.04 × 10²¹ V/m² where it is small."]}, "run_times": {"this_property": ["r²SCAN single point with electric field gradients, 2 runs (9 atoms): 16 s (972 k-points) and 37 s (1,920 k-points) on 16 vCPUs (AMD EPYC).", "r²SCAN single point (9 atoms, 480 k-points): 16 s on 16 vCPUs (AMD EPYC).", "Together these used 18 vCPU-minutes."]}}